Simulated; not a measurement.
{"formula": "PbIn2Br4", "space_group": "C2/m", "property": "orbital make-up of the electronic states", "method": {"name": "r²SCAN+rVV10, with Löwdin's projections of the states", "program": "our DFT code", "known_error": "In our tests on 61 crystals, our DFT code and VASP agreed within 0.05 eV on a centre and 1 point on a share nine times in ten, but another choice of orbitals often changes a share by 10 to 60% of itself, and typically moves a centre by 0.1 eV, or by 0.3 for an early metal's d and 0.7 for a metal's p."}, "notes": ["Our DFT code projects the states on free atoms' orbitals, made orthogonal by Löwdin's method, and our own script averages over energy, so counts and shares are approximate.", "A shell's centre is the mean energy of the middle 80% of its filled states, over all its element's atoms, and its marks are the means around their 10% and 90% points. Its count includes its share of the bonds, so a formally empty shell has one too.", "Energies are from the valence-band top, and states are counted down to −17 eV. A shell may have gaps between its marks, so its centre is a mean and needn't be a level. Weight in a distant band can pull a mark far out, and the centre too.", "The shares of the highest filled and the lowest empty state are means over any states that are degenerate with them. Those within 0.3 eV can differ, since a flatter band nearby can outweigh that state.", "The rest of the states lies in shells that aren't named, such as most elements' outer s, or in no orbital, as between the atoms.", "These states are calculated without spin–orbit coupling, which would split Br 4p, In 5p and Pb 6p.", "The remaining notes are on the crystal's structure and ground state.", "Without spin–orbit coupling, the gap in r²SCAN+rVV10 of a compound of Pb, Bi or Po can be far wider than the real one, as it is in PbTe and Bi₂Te₃.", "With spin–orbit coupling a gap in r²SCAN+rVV10 is usually too narrow, so it needn't be nearer the real one than the gap without."], "caution": "The crystal's structure or ground state is in some doubt; see the notes after the results.", "values": {"filled_shells": {"Pb 6s": {"electrons_per_atom": 2.0, "centre_eV": -7.61, "lower_mark_eV": -8.8, "upper_mark_eV": -1.9}, "Pb 6p": {"electrons_per_atom": 1.4, "centre_eV": null, "lower_mark_eV": null, "upper_mark_eV": -2.2}, "In 5s": {"electrons_per_atom": 1.8, "centre_eV": -2.98, "lower_mark_eV": -5.4, "upper_mark_eV": -0.7}, "In 5p": {"electrons_per_atom": 0.9, "centre_eV": null, "lower_mark_eV": null, "upper_mark_eV": -1.7}, "Br 4p": {"electrons_per_atom": 5.4, "centre_eV": -2.84, "lower_mark_eV": -4.5, "upper_mark_eV": -1.5}}, "shares_within_0.3_eV_of_the_valence_band_top_percent": {"In 5s": 48, "Br 4p": 42, "Pb 6s": 4, "In 5p": 3, "Pb 6p": 2, "the rest": 1}, "shares_within_0.3_eV_of_the_conduction_band_bottom_percent": {"Pb 6p": 39, "In 5p": 37, "Br 4p": 6, "In 5s": 3, "the rest": 14}, "shares_of_the_highest_filled_state_percent": {"In 5s": 49, "Br 4p": 45, "Pb 6s": 5, "In 5p": 1, "the rest": 1}, "shares_of_the_lowest_empty_state_percent": {"Pb 6p": 41, "In 5p": 39, "Br 4p": 2, "In 5s": 1, "the rest": 16}}, "structure": {"cell": {"a": 12.45, "b": 4.558, "c": 9.286, "beta": 119.43}, "sites": [["Pb", "2a", 0, 0, 0], ["In", "4i", 0.3493, 0, 0.3626], ["Br", "4i", 0.0977, 0, 0.369], ["Br", "4i", 0.317, 0, 0.911]], "relaxed_in": "r²SCAN+rVV10", "starting_structure": "a calculated one from the Alexandria database"}, "ground_state": {"method": "r²SCAN+rVV10", "program": "our DFT code", "energy_above_hull_meV_per_atom": 41, "magnetic_order": "none"}, "notes_on_the_results": {"notes": ["Part of Pb 6p lies far down, among the s bands, which pull its lower mark down to −14.6 eV, and can pull its centre too, which comes out at −4.81 eV, so neither is given as a value.", "Part of In 5p lies far down, among the s bands, which pull its lower mark down to −15.1 eV, and can pull its centre too, which comes out at −4.80 eV, so neither is given as a value.", "The remaining notes are on the crystal's structure and ground state.", "The crystal's relaxation moved far from the starting structure."]}, "run_times": {"this_property": ["Our DFT code, r²SCAN+rVV10 single point with density of states (7 atoms, 6×6×6 k-mesh, 13×13×13 k-mesh for the density of states): 84 s on 16 vCPUs (Intel Xeon)."]}}